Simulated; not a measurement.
{"formula": "Na3NiRh3O8", "space_group": "R-3m", "property": "magnetic ground state among collinear orders", "method": {"name": "r²SCAN+U (U = 2.4 eV on Ni)", "program": "dft", "known_error": "On oxides and halides with a U in our tests, it told rightly whether a magnet has a net moment or is an antiferromagnet in 158 of 184, missed measured ordered moments by 0.3 μB on average, and gave an order to 10 of 11 that really have none. Its competing phases and elements may have used any of our builds. Put on one zero, their energies agreed within 0.13 meV per atom in nine of ten, but about one magnetic run in fifty ended in another state."}, "notes": ["The moments are spins alone, and a site's is that within a sphere whose radius is about 0.4 of its atom's shortest bond. That holds only a third to three quarters of a 4d or 5d ion's spin.", "A label such as O2 counts that element's sites, in the structure's order.", "The polarisation is averaged over about 0.1 eV."], "caution": "Some of these results are doubtful; see the notes after them.", "values": {"magnetic_order": "ferrimagnetic", "kind_of_order_is_decided_in_this_method": true, "net_moment_μB_per_formula_unit": 0.0, "site_moments_μB": {"Ni": 1.52, "Rh": -0.31, "O2": -0.07}, "spin_polarisation_at_fermi_level_percent": 100, "whole_band_gap_of_the_insulating_spin_eV": 2.14, "list_of_orders": [{"order": "parallel spins on Ni with Rh opposed", "energy_meV_per_magnetic_atom": 0}, {"order": "spins opposed in none of the Ni–Ni pairs at 6.09 Å and all at 6.31 Å", "energy_meV_per_magnetic_atom": 7.9}, {"order": "spins opposed in 2/3 of the Ni–Ni pairs at 6.09 Å and 2/3 at 6.31 Å", "energy_meV_per_magnetic_atom": 176}, {"order": "spins opposed in none of the Ni–Ni pairs at 6.09 Å and half at 6.31 Å", "energy_meV_per_magnetic_atom": 229}]}, "structure": {"cell": {"a": 6.086, "c": 15.707}, "sites": [["Na", "9d", 0.5, 0, 0.5], ["Ni", "3a", 0, 0, 0], ["Rh", "9e", 0.5, 0, 0], ["O", "6c", 0, 0, 0.2654], ["O", "18h", 0.1646, 0.8354, 0.6027]], "relaxed_in": "r²SCAN+U (U = 2.4 eV on Ni)", "starting_structure": "a calculated one from the Alexandria database"}, "ground_state": {"method": "r²SCAN+U", "program": "dft", "energy_above_hull_meV_per_atom": 25}, "notes_on_the_results": {"notes": ["By their coarse meshes of k-points, the list's energies can be several meV off.", "This is the lowest state found from 16 collinear starts. The list's distances and energies, per Ni, are from rougher runs with fewer k-points, on the structure relaxed from parallel spins. With the full k-points, and relaxed only where that promised a gain, the best other state whose large spins aren't parallel lies 8.3 meV per Ni higher. The list leaves out further states, from +203 up.", "The electrons with a U may settle in several states, and this is the lowest that a search found in this cell. A run that starts from free atoms' orbitals, with high parallel spins, ends instead in another metallic state. That lies 15 meV per atom above the lowest state that a search of the orbitals finds, with both on a starting guess that a learned potential had relaxed and DFT hadn't.", "The ground state's Fermi level lies about 0.4 eV below a gap of about 1.3 eV, with 2 holes between them for every 15 atoms. It is a half-metal, with its gap in the spin of the negative moments.", "The crystal comes out as a metal with its U, which suits insulators: a U favours moments, and an order of charges or orbitals that would open a gap can be missed.", "The ground state leaves out spin–orbit coupling, which is strong on Rh, and can change or remove the moments, and with them the order and any gap."]}}